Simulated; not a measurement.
{"formula": "SrCa2Sn9", "space_group": "P4/mmm", "property": "optical response and colour of a metal", "method": {"name": "r²SCAN", "program": "dft", "known_error": "In our tests on 21 metals, its reflectance near 633 nm missed the measured one by 4 percentage points in the median, but by 19 to 28 in copper, TiN and AuAl₂, and in an earlier test by 38 in VN."}, "notes": ["The spectrum is that of independent particles, without local fields or spin–orbit coupling. The free electrons' damping isn't calculated, but taken as 0.1 eV. The transitions between bands are smeared by 0.1 eV, and their lifetimes, which would smooth peaks and dips, are left out.", "A reflectance is a flat surface's at normal incidence, and the colour is that of its mirror reflection in daylight. They and ε are means over polarisations. The film is free-standing and has that mean ε, and the sunlight is AM1.5G. The sphere is far smaller than the wavelength, and a value for a range is a mean over photon energy.", "The lowest plasmon is taken as the first energy at which ε₁ rises through zero with an ε₂ under 2, or under 5 if that zero is sharp. The strongest peak of energy loss can lie far higher. Over 8 eV ε₁ often grazes zero, so the plasmon can be many eV wide, and another zero could have counted. Its energy hasn't been tested against measurement.", "The remaining notes are on the crystal's structure and ground state.", "r²SCAN puts grey tin, the reference for Sn, about 0.1 eV per atom too far below white tin, the metal (against the real difference in Mehl et al., arXiv:2010.07168). So a metal's formation energy can be about 0.1 eV too high for each Sn atom, as our fit to measured intermetallics also finds, with a wide scatter. That changes its energy above the hull only where elemental Sn is a competing phase."], "values": {"unscreened_plasma_energy_of_free_electrons_eV": 4.85, "polarisation_of_plasmon_and_onset": "none, as they are those of the mean ε", "lowest_plasmon_eV": 13.13, "interband_onset_eV": null, "reflectance_percent": {"450 nm": 81, "550 nm": 85, "633 nm": 84, "650 nm": 83}, "permittivity_at_633_nm": {"ε1": -32, "ε2": 20}, "interband_ε2": {"0.5 eV": 195, "0.75 eV": 132, "1 eV": 86, "1.25 eV": 47, "1.5 eV": 39, "2 eV": 18, "3 eV": 6.0, "5 eV": 5.0}, "plasmonic_quality_−ε1/ε2_at_633_nm": 1.6, "colour_CIELAB": {"L*": 93, "a*": -1, "b*": 3, "C*": 3}, "sunlight_absorbed_by_an_opaque_piece_percent": 17, "daylight_through_a_10_nm_film_percent": 19, "width_of_hyperbolic_range_eV": 0.0, "absorption_of_a_small_sphere_in_water_um2_per_um3": {"400 to 700 nm": 8.9, "700 to 1350 nm": 1.8}, "mean_interband_ε2_from_800_to_2500_nm": 92}, "structure": {"cell": {"a": 4.785, "c": 14.274}, "sites": [["Sr", "1a", 0, 0, 0], ["Ca", "2g", 0, 0, 0.3357], ["Sn", "1c", 0.5, 0.5, 0], ["Sn", "2e", 0, 0.5, 0.5], ["Sn", "2h", 0.5, 0.5, 0.3356], ["Sn", "4i", 0, 0.5, 0.1719]], "relaxed_in": "r²SCAN", "starting_structure": "a calculated one from the Alexandria database"}, "ground_state": {"method": "r²SCAN", "program": "dft", "energy_above_hull_meV_per_atom": 65, "magnetic_order": "none"}, "notes_on_the_results": {"notes": ["The free electrons' plasma energy is 4.85 eV (4.9 across c and 4.8 along c). With the transitions between bands, the lowest plasmon lies at 13.13 eV, where the mean ε₁ rises through zero and ε₂, with the free electrons' part, is 0.19.", "Up to 8 eV, the mean ε₂ of the transitions between bands has a local peak of 5.8 at 5.3 eV. It is already over 1 at 0.3 eV, the lowest energy that is looked at, so no onset is given. A clear window, in which it stays under 1 just above the plasmon, is looked for only where the plasmon lies under 5 eV.", "The absorption of a small sphere of it in water has no strong, clear peak between 0.5 and 5 eV, but rises to 107 μm² per μm³ by 5 eV. The sphere's plasmon needs ε₁ near −3.5 and a small ε₂."]}, "run_times": {"this_property": ["r²SCAN single point with independent-particle optics (12 atoms, 243 k-points, 184 bands, k·p interpolation between the k-points): 3.0 min on 4 vCPUs (AMD EPYC)."]}}